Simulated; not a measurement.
{"formula": "C10H14MnN8O2", "space_group": "P-1", "property": "altermagnetism and spin splitting", "method": {"name": "r²SCAN+rVV10", "program": "dft", "known_error": "Its classing of a given order agreed with a second analysis for all 137 antiferromagnets in our tests, so it is as sure as the calculated order and structure."}, "notes": ["The remaining notes are on the crystal's structure and ground state.", "Without a U, the gap in r²SCAN+rVV10 of a compound with moments on an open d shell can be several times too narrow.", "r²SCAN+rVV10 can choose the wrong magnetic order, or give one to a crystal that really has none."], "values": {"is_altermagnet": false, "largest_spin_moment_within_a_sphere_μB": 4.19}, "structure": {"cell": {"a": 6.258, "b": 7.392, "c": 8.09, "alpha": 99.92, "beta": 104.8, "gamma": 103.12}, "sites": [["Mn", "1a", 0, 0, 0], ["C", "2i", 0.1485, 0.8062, 0.535], ["C", "2i", 0.2075, 0.634, 0.9068], ["C", "2i", 0.2476, 0.3314, 0.871], ["C", "2i", 0.423, 0.6853, 0.4059], ["C", "2i", 0.453, 0.1246, 0.2914], ["O", "2i", 0.2485, 0.1277, 0.2636], ["N", "2i", 0.1607, 0.771, 0.964], ["N", "2i", 0.2365, 0.1774, 0.8934], ["N", "2i", 0.2684, 0.4946, 0.8317], ["N", "2i", 0.3816, 0.7931, 0.5564], ["H", "2i", 0.0295, 0.6635, 0.5077], ["H", "2i", 0.0955, 0.8698, 0.4245], ["H", "2i", 0.1421, 0.8947, 0.6546], ["H", "2i", 0.3233, 0.5347, 0.3735], ["H", "2i", 0.3945, 0.3044, 0.5627], ["H", "2i", 0.3696, 0.7431, 0.2914], ["H", "2i", 0.5103, 0.0497, 0.1891]], "relaxed_in": "r²SCAN+rVV10", "starting_structure": "a measured one from the Crystallography Open Database"}, "ground_state": {"method": "r²SCAN+rVV10", "program": "dft", "energy_above_hull_meV_per_atom": 222, "magnetic_order": "antiferromagnetic"}, "notes_on_the_results": {"notes": ["In the calculated order, spins are parallel out to 6.26 Å, and opposed in all of the Mn–Mn pairs at 7.39 Å and in all at 8.09 Å. The real crystal's pattern can be another.", "It isn't an altermagnet, since a translation takes one spin's atoms to the other's, which makes the two spins' bands the same at every k-point. None of the orders that were searched is one.", "The remaining notes are on the crystal's structure and ground state.", "Its volume ends 7% smaller than in the measured structure from which it began. The calculation leaves out thermal and zero-point expansion."]}}